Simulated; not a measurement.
{"formula": "Tl2ScInBr6", "space_group": "R-3", "property": "orbital make-up of the electronic states", "method": {"name": "r²SCAN+rVV10, with Löwdin's projections of the states", "program": "our DFT code", "known_error": "In our tests on 61 crystals, our DFT code and VASP agreed within 0.05 eV on a centre and 1 point on a share nine times in ten, but another choice of orbitals often changes a share by 10 to 60% of itself, and typically moves a centre by 0.1 eV, or by 0.3 for an early metal's d and 0.7 for a metal's p."}, "notes": ["Our DFT code projects the states on free atoms' orbitals, made orthogonal by Löwdin's method, and our own script averages over energy, so counts and shares are approximate.", "A shell's centre is the mean energy of the middle 80% of its filled states, over all its element's atoms, and its marks are the means around their 10% and 90% points. Its count includes its share of the bonds, so a formally empty shell has one too.", "Energies are from the valence-band top, and states are counted down to −17 eV. A shell may have gaps between its marks, so its centre is a mean and needn't be a level. Weight in a distant band can pull a mark far out, and the centre too.", "The shares of the highest filled and the lowest empty state are means over any states that are degenerate with them. Those within 0.3 eV can differ, since a flatter band nearby can outweigh that state.", "The rest of the states lies in shells that aren't named, such as most elements' outer s, or in no orbital, as between the atoms. Most metals' empty p shells aren't projected on, so their neighbours' counts and shares take in part of that weight.", "The d shell of Sc is wide enough to take in part of the neighbours' states, so its weight in the filled states can be too high.", "These states are calculated without spin–orbit coupling, which would split Br 4p, In 5p and Tl 6p.", "The remaining notes are on the crystal's structure and ground state.", "The gap of a halide in r²SCAN+rVV10 is typically 25 to 35% too narrow, by our tests.", "With spin–orbit coupling a gap in r²SCAN+rVV10 is usually too narrow, so it needn't be nearer the real one than the gap without."], "structure": {"cell": {"a": 8.266, "c": 17.075}, "sites": [["Tl", "6c", 0, 0, 0.2434], ["Sc", "3a", 0, 0, 0], ["In", "3b", 0, 0, 0.5], ["Br", "18f", 0.0393, 0.2791, 0.0889]], "relaxed_in": "r²SCAN+rVV10", "starting_structure": "a calculated one from the Alexandria database"}, "values": {"filled_shells": {"Tl 6s": {"electrons_per_atom": 2.0, "centre_eV": -4.19, "lower_mark_eV": -5.2, "upper_mark_eV": -1.3}, "Tl 6p": {"electrons_per_atom": 0.7, "centre_eV": null, "lower_mark_eV": null, "upper_mark_eV": -1.7}, "Sc 3d": {"electrons_per_atom": 1.6, "centre_eV": null, "lower_mark_eV": null, "upper_mark_eV": -1.3}, "In 5s": {"electrons_per_atom": 1.9, "centre_eV": -2.24, "lower_mark_eV": -4.7, "upper_mark_eV": -0.1}, "In 5p": {"electrons_per_atom": 0.9, "centre_eV": null, "lower_mark_eV": null, "upper_mark_eV": -1.8}, "Br 4p": {"electrons_per_atom": 5.4, "centre_eV": -2.34, "lower_mark_eV": -4.0, "upper_mark_eV": -1.2}}, "shares_within_0.3_eV_of_the_valence_band_top_percent": {"Br 4p": 49, "In 5s": 43, "Sc 3d": 4, "Tl 6p": 1, "Tl 6s": 1, "the rest": 3}, "shares_within_0.3_eV_of_the_conduction_band_bottom_percent": {"Sc 3d": 66, "Tl 6p": 12, "In 5p": 12, "Br 4p": 6, "Tl 6s": 1, "the rest": 3}, "shares_of_the_highest_filled_state_percent": {"Br 4p": 57, "In 5s": 36, "Tl 6s": 4, "the rest": 3}, "shares_of_the_lowest_empty_state_percent": {"Sc 3d": 35, "Tl 6p": 28, "In 5p": 21, "Br 4p": 8, "Tl 6s": 3, "the rest": 5}}, "ground_state": {"method": "r²SCAN+rVV10", "program": "our DFT code", "energy_above_hull_meV_per_atom": 41, "magnetic_order": "none"}, "notes_on_the_results": {"notes": ["Part of Tl 6p lies far down, among the s bands, which pull its lower mark down to −14.6 eV, and can pull its centre too, which comes out at −4.46 eV, so neither is given as a value.", "Part of Sc 3d lies far down, among the s bands, which pull its lower mark down to −9.8 eV, and can pull its centre too, which comes out at −2.96 eV, so neither is given as a value.", "Part of In 5p lies far down, among the s bands, which pull its lower mark down to −14.6 eV, and can pull its centre too, which comes out at −5.05 eV, so neither is given as a value.", "The remaining notes are on the crystal's structure and ground state.", "The crystal's relaxation began in space group R3 with 10 atoms in the primitive cell, and ended within 0.03 Å of the higher symmetry of space group R-3."]}, "run_times": {"this_property": ["Our DFT code, r²SCAN+rVV10 single point with density of states (10 atoms, 4×4×4 k-mesh, 9×9×9 k-mesh for the density of states): 43 s on 16 vCPUs (Intel Xeon)."]}}